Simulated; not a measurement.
{"subject": "Diffusion of P along the coincidence interface of Cu(111) with Ta-terminated WC-type TaN(0001)", "series": ["Solutes and the host's own atoms diffusing along the coincidence interface of Cu(111) with Ta-terminated WC-type TaN(0001), in which the moving element changes", "Diffusion of P along interfaces of Cu (fcc), in which the liner or cap changes"], "method": "Plane-wave PAW r²SCAN, at a cutoff of 510 eV, with no spin–orbit coupling, zero-point energy, tunnelling or entropy. The periodic cell has 147 sites and one defect, 8.8 Å from its images. Its size is fixed, as are the atoms at its second interface, 14.7 Å away through the Cu and 11.0 Å on the other side. The perfect crystal's cell has 108 sites, and meshes that are about as dense. A learned potential proposed the defect's forms and the hops between them, some of several atoms at once, from 4.5 Å into the Cu, where heights are negative, to 1.0 Å beyond the interface. The guest wasn't tried on the sites of the TaN or inside that, where it may lie lower. An optimiser of ours then relaxed on r²SCAN's forces the forms that might be lowest, and the forms and saddles of the lowest routes, aiming at 0.03 eV/Å, on 6 k-points and with a Gaussian smearing of 0.25 eV. Those runs had no spin. Hops in which atoms pass from site to site in a ring round the cell were left out. Each relaxed hop was traced from end to end, in steps that move no atom by more than about 1 Å, so a short one may have no points but its ends and its top. No frequencies were calculated. Each energy is a single point on 33 k-points, with a search for lower electronic states, extrapolated from a smearing of 0.15 eV. There the program solves a few k-points and interpolates to the rest, and the search's trials take a coarser mesh. The other methods are such single points on r²SCAN's deciding structures, on 33 k-points, scaled to their own volume of Cu: PBEsol (480 eV, lengths × 0.9964) and RPBE (480 eV, lengths × 1.0269). Lengths, charges and moments are r²SCAN's. A route is a chain of hops that carries P on without end, at least partly along the named direction, and its migration barrier is its highest point over that defect's lowest form. A guest and its vacancy or extra atom travel together, within about half the cell's width, so routes on which they part are left out. Each activation energy counts from the lowest state in its own cell, so where the interface binds the mover it can have a higher one than the crystal and still carry more. An activation energy adds the cost of forming that defect from the lowest state of P in the same cell, with the host's atoms taken from or given to the perfect crystal.", "known_errors": "In random cases without a gap, a second search, twice as hard and on another potential, changed the easiest direction's value by 0.03 eV on average (2% of the mean value), and by over 0.1 eV in 4 of 32, and the other direction's by 0.02 eV on average (1% of the mean value), and by over 0.1 eV in 3 of 32. In tests, mostly of metals' grain boundaries, a new search in a cell of about twice the area changed the easiest direction's value by 0.15 eV on average (8% of the mean value), and by over 0.1 eV in 7 of 12, and the other direction's by 0.13 eV on average (6% of the mean value), and by over 0.1 eV in 3 of 11. One ordered boundary or interface at 0 K isn't a real one, which is more disordered and has many routes.", "lab_check": "This sort missed its lab check, of activation energies along wires' interfaces. Differences between liners or caps were off by 0.39 eV, or 128% of their measured size. Real liners and caps are often amorphous, and ours are crystals.", "clean_interface": {"method": "r²SCAN", "surface_cells_of_wire_and_partner": [4, 3], "angle_between_their_shortest_lattice_vectors_deg": 30.0, "wire_strain_percent": 0, "partner_principal_strains_percent": [-0.6, -0.6], "wire_thickness_A": 14.7, "partner_thickness_A": 11.0, "wire_atoms_in_a_full_layer": 12, "wire_atoms_added_at_the_interface": 0, "wires_outer_layers": [{"atoms": 12, "spacing_from_the_partners_first_layer_A": 2.31}], "pairs_across_the_interface": {"Cu-N": {"shortest_A": 3.84}, "Cu-Ta": {"shortest_A": 2.54, "within_3.62_A": {"pairs_per_nm2": 54.2, "mean_A": 2.9}}}, "work_of_separation_J_m2": 3.86, "work_of_parting_one_layer_within_the_wire_J_m2": 3.1, "found_by": "learned potentials' searches over translations and the number of the wire's atoms, with the lowest forms relaxed in r²SCAN. The orientation and termination were chosen, and the interface was kept sharp."}, "in_the_perfect_crystal": [{"defect": "P on a site", "searched": {"PET-MAD": {"starts": 5, "forms": 1}, "r²SCAN": {"forms": 1}}, "forms": [{"form": "A", "P": {"neighbours_A": {"Cu": [2.53, 2.53, 2.53, 2.53, 2.53, 2.53, 2.53, 2.53, 2.53, 2.53, 2.53, 2.53]}, "next_atom_beyond_those_A": 3.6, "Voronoi_volume_A3": 11.4, "from_the_nearest_Cu_site_A": 0.0, "Bader_charge_e": -0.57}, "over_the_lowest_form_eV": {"r²SCAN": 0.0}}], "lowest_form_over_the_lowest_state_of_P_here_eV": {"r²SCAN": 0.0, "PBEsol": 0.0, "RPBE": 0.0}}, {"defect": "P in place of Cu, with one Cu vacancy", "searched": {"PET-MAD": {"starts": 20, "forms": 5, "paths": 9}, "r²SCAN": {"forms": 1, "paths": 2}}, "forms": [{"form": "A", "P": {"neighbours_A": {"Cu": [2.48, 2.48, 2.48, 2.48, 2.5, 2.53, 2.53, 2.53, 2.53, 2.53, 2.54]}, "next_atom_beyond_those_A": 3.59, "Voronoi_volume_A3": 12.0, "from_the_nearest_Cu_site_A": 0.01, "Bader_charge_e": -0.57}, "emptiest_Cu_site_before_it_was_emptied": {"neighbours_A": {"Cu": [2.53, 2.53, 2.53, 2.53, 2.53, 2.53, 2.53, 2.53, 2.53, 2.53, 2.53, 2.53]}, "next_atom_beyond_those_A": 3.58, "Voronoi_volume_A3": 11.4}, "nearest_atom_to_that_site_now_A": 2.47, "P_to_that_A": 2.52, "over_the_lowest_form_eV": {"r²SCAN": 0.0}}], "lowest_form_over_the_lowest_state_of_P_here_eV": {"r²SCAN": 0.88, "PBEsol": 1.01, "RPBE": 0.78}, "main_hops": [{"hop": 1, "between_forms": ["A", "A"], "atoms_that_move_A": [["P", 2.52]], "P_at_the_top": {"neighbours_A": {"Cu": [2.25, 2.25, 2.26, 2.26]}, "next_atom_beyond_those_A": 2.73, "Voronoi_volume_A3": 14.1, "Bader_charge_e": -0.41}, "top_over_its_two_ends_eV": {"r²SCAN": [0.6, 0.6]}, "top_over_the_lowest_form_eV": {"r²SCAN": 0.6}}, {"hop": 2, "between_forms": ["A", "A"], "atoms_that_move_A": [["Cu", 2.42]], "Cu_at_the_top": {"neighbours_A": {"P": [2.25], "Cu": [2.34, 2.36, 2.37, 2.68, 2.68, 2.79, 2.79]}, "next_atom_beyond_those_A": 3.22, "Voronoi_volume_A3": 14.4, "Bader_charge_e": 0.15}, "top_over_its_two_ends_eV": {"r²SCAN": [0.62, 0.62]}, "top_over_the_lowest_form_eV": {"r²SCAN": 0.62}}], "lowest_route_in_any_direction": {"hops_in_a_repeat": 4, "repeat_A": 2.53, "highest_hop": 2, "migration_barrier_eV": {"r²SCAN": 0.62, "PBEsol": 0.63, "RPBE": 0.51}}}, {"defect": "P as an interstitial, or on a site beside an interstitial Cu atom", "searched": {"PET-MAD": {"starts": 59, "forms": 5, "paths": 168}, "r²SCAN": {"forms": 1, "paths": 2, "further_tops_looked_at": 1}}, "forms": [{"form": "A", "P": {"neighbours_A": {"Cu": [2.06, 2.15, 2.15, 2.15, 2.16, 2.39]}, "next_atom_beyond_those_A": 2.72, "Voronoi_volume_A3": 9.7, "from_the_nearest_Cu_site_A": 1.21, "Bader_charge_e": -0.43}, "host_atoms_well_off_their_sites": 1, "over_the_lowest_form_eV": {"r²SCAN": 0.0}}], "lowest_form_over_the_lowest_state_of_P_here_eV": {"r²SCAN": 2.29, "PBEsol": 2.42, "RPBE": 1.87}, "main_hops": [{"hop": 1, "between_forms": ["A", "A"], "atoms_that_move_A": [["P", 1.71], ["Cu", 1.21]], "P_at_the_top": {"neighbours_A": {"Cu": [2.02, 2.02, 2.27, 2.28, 2.28, 2.28]}, "next_atom_beyond_those_A": 2.79, "Voronoi_volume_A3": 9.8, "Bader_charge_e": -0.4}, "top_over_its_two_ends_eV": {"r²SCAN": [0.63, 0.63]}, "top_over_the_lowest_form_eV": {"r²SCAN": 0.63}}], "lowest_route_in_any_direction": {"hops_in_a_repeat": 2, "repeat_A": 2.53, "highest_hop": 1, "migration_barrier_eV": {"r²SCAN": 0.63, "PBEsol": 0.64, "RPBE": 0.55}}}], "at_the_interface": [{"defect": "P on a site", "searched": {"PET-MAD": {"starts": 20, "forms": 4}, "r²SCAN": {"forms": 2}}, "forms": [{"form": "A", "P": {"height_A": -0.96, "neighbours_A": {"Cu": [2.29, 2.29, 2.29, 2.71, 2.71, 2.72, 2.74, 2.74, 2.75], "Ta": [2.68, 2.68, 2.69]}, "next_atom_beyond_those_A": 3.72, "Voronoi_volume_A3": 12.1, "from_the_nearest_Cu_site_A": 0.16, "Bader_charge_e": -0.9}, "over_the_lowest_form_eV": {"r²SCAN": 0.0}}], "lowest_form_over_the_lowest_state_of_P_here_eV": {"r²SCAN": 0.0, "PBEsol": 0.0, "RPBE": 0.0}}, {"defect": "P in place of Cu, with one Cu vacancy", "searched": {"PET-MAD": {"starts": 96, "forms": 69, "paths": 239}, "r²SCAN": {"forms": 16, "paths": 21, "further_tops_looked_at": 32}}, "forms": [{"form": "A", "P": {"height_A": -1.04, "neighbours_A": {"Cu": [2.28, 2.29, 2.29, 2.49, 2.49, 2.49], "Ta": [2.7, 2.7, 2.71]}, "next_atom_beyond_those_A": 3.55, "Voronoi_volume_A3": 12.4, "from_the_nearest_Cu_site_A": 0.08, "Bader_charge_e": -0.93}, "emptiest_Cu_site_before_it_was_emptied": {"height_A": -1.12, "neighbours_A": {"Cu": [2.36, 2.36, 2.36, 2.57, 2.57, 2.57, 2.7, 2.7, 2.7], "Ta": [2.82, 2.82, 2.82]}, "next_atom_beyond_those_A": 3.6, "Voronoi_volume_A3": 12.3}, "nearest_atom_to_that_site_now_A": 1.52, "P_to_that_A": 5.06, "host_atoms_well_off_their_sites": 3, "over_the_lowest_form_eV": {"r²SCAN": 0.0}}, {"form": "B", "P": {"height_A": -0.9, "neighbours_A": {"Cu": [2.29, 2.3, 2.33, 2.41, 2.73], "Ta": [2.49, 2.61]}, "next_atom_beyond_those_A": 2.87, "Voronoi_volume_A3": 12.9, "from_the_nearest_Cu_site_A": 0.84, "Bader_charge_e": -0.85}, "emptiest_Cu_site_before_it_was_emptied": {"height_A": -1.12, "neighbours_A": {"Cu": [2.36, 2.36, 2.36, 2.57, 2.57, 2.57, 2.7, 2.7, 2.7], "Ta": [2.82, 2.82, 2.82]}, "next_atom_beyond_those_A": 3.6, "Voronoi_volume_A3": 12.3}, "nearest_atom_to_that_site_now_A": 1.47, "P_to_that_A": 2.93, "host_atoms_well_off_their_sites": 3, "over_the_lowest_form_eV": {"r²SCAN": 0.41}}, {"form": "C", "P": {"height_A": -0.95, "neighbours_A": {"Cu": [2.2, 2.33, 2.43, 2.49, 2.55, 2.62], "Ta": [2.43, 2.75]}, "next_atom_beyond_those_A": 3.09, "Voronoi_volume_A3": 12.6, "from_the_nearest_Cu_site_A": 0.45, "Bader_charge_e": -0.8}, "emptiest_Cu_site_before_it_was_emptied": {"height_A": -1.16, "neighbours_A": {"Cu": [2.36, 2.48, 2.54, 2.54, 2.54, 2.55, 2.55, 2.61, 2.7], "Ta": [2.54]}, "next_atom_beyond_those_A": 3.12, "Voronoi_volume_A3": 12.6}, "nearest_atom_to_that_site_now_A": 1.57, "P_to_that_A": 4.67, "host_atoms_well_off_their_sites": 1, "over_the_lowest_form_eV": {"r²SCAN": 0.72}}], "lowest_form_over_the_lowest_state_of_P_here_eV": {"r²SCAN": 0.01, "PBEsol": 0.13, "RPBE": 0.06}, "main_hops": [{"hop": 1, "between_forms": ["one that isn't listed", "B"], "atoms_that_move_A": [["Cu", 1.43], ["Cu", 1.06], ["Cu", 1.03], ["Cu", 0.86]], "Cu_at_the_top": {"height_A": -1.15, "neighbours_A": {"Cu": [2.34, 2.35, 2.44, 2.46, 2.49, 2.85, 2.91], "Ta": [2.6, 2.91]}, "next_atom_beyond_those_A": 3.0, "Voronoi_volume_A3": 13.8, "Bader_charge_e": -0.18}, "top_over_the_lowest_form_eV": {"r²SCAN": 0.72}}, {"hop": 2, "between_forms": ["one that isn't listed", "C"], "atoms_that_move_A": [["Cu", 1.76], ["P", 1.37], ["Cu", 1.28], ["Cu", 1.26]], "P_at_the_top": {"height_A": -0.95, "neighbours_A": {"Cu": [2.2, 2.33, 2.43, 2.49, 2.55, 2.62], "Ta": [2.43, 2.75]}, "next_atom_beyond_those_A": 3.09, "Voronoi_volume_A3": 12.6, "Bader_charge_e": -0.8}, "top": "Its higher end, as no barrier was found between the two.", "top_over_the_lowest_form_eV": {"r²SCAN": 0.72}}, {"hop": 3, "between_forms": ["A", "one that isn't listed"], "atoms_that_move_A": [["Cu", 1.87], ["Cu", 1.51], ["Cu", 0.94], ["Cu", 0.92]], "Cu_at_the_top": {"height_A": -1.15, "neighbours_A": {"P": [2.26], "Cu": [2.33, 2.41, 2.42, 2.71], "Ta": [2.6]}, "next_atom_beyond_those_A": 2.92, "Voronoi_volume_A3": 14.2, "Bader_charge_e": -0.09}, "top_over_the_lowest_form_eV": {"r²SCAN": 0.72}}, {"hop": 4, "between_forms": ["B", "C"], "atoms_that_move_A": [["P", 1.16], ["Cu", 0.92], ["Cu", 0.86]], "P_at_the_top": {"height_A": -0.95, "neighbours_A": {"Cu": [2.19, 2.39, 2.44, 2.46, 2.64, 2.76, 2.79, 2.95], "Ta": [2.41, 2.85, 2.97]}, "next_atom_beyond_those_A": 3.43, "Voronoi_volume_A3": 12.7, "Bader_charge_e": -0.8}, "top_over_its_two_ends_eV": {"r²SCAN": [0.33, 0.02]}, "top_over_the_lowest_form_eV": {"r²SCAN": 0.74}}], "lowest_route_along_[-101]": {"highest_hop": 4, "migration_barrier_eV": {"r²SCAN": 0.74, "PBEsol": 0.76, "RPBE": 0.58}}, "lowest_route_along_[1-21]": {"highest_hop": 4, "migration_barrier_eV": {"r²SCAN": 0.74, "PBEsol": 0.76, "RPBE": 0.58}}}, {"defect": "P as an interstitial, or on a site beside an interstitial Cu atom", "no_result": "No form of it was relaxed at the interface in an otherwise unchanged host."}], "result": {"in the perfect crystal": {"carried_in_r²SCAN_by": "P in place of Cu, with one Cu vacancy", "activation_energy_eV": {"r²SCAN": 1.5, "PBEsol": 1.64, "RPBE": 1.29}}, "along [-101]": {"carried_in_r²SCAN_by": "P in place of Cu, with one Cu vacancy", "activation_energy_eV": {"r²SCAN": 0.75, "PBEsol": 0.89, "RPBE": 0.64}}, "along [1-21]": {"carried_in_r²SCAN_by": "P in place of Cu, with one Cu vacancy", "activation_energy_eV": {"r²SCAN": 0.75, "PBEsol": 0.89, "RPBE": 0.64}}, "segregation_energy_eV_negative_if_bound": {"r²SCAN": -0.81, "PBEsol": -0.75, "RPBE": -0.77}, "easiest_top_over_the_lowest_state_in_the_perfect_crystal_eV": {"r²SCAN": -0.06, "PBEsol": 0.14, "RPBE": -0.13}, "easiest_direction_less_the_perfect_crystal_eV": {"r²SCAN": -0.75, "PBEsol": -0.75, "RPBE": -0.65}, "agreement": "The methods agree on the sign. In r²SCAN, PBEsol and RPBE the activation energy is lower along the interface. They span 0.10 eV, or 13% of the largest.", "with_the_segregation_energy_counted": {"about": "That difference plus the segregation energy is the change in the activation energy of the flux of P, while it's dilute and in equilibrium with the perfect crystal. A strongly bound one soon fills its sites, and then gains less.", "easiest_direction_less_the_perfect_crystal_eV": {"r²SCAN": -1.56, "PBEsol": -1.5, "RPBE": -1.42}, "agreement": "The methods agree on the sign. In r²SCAN, PBEsol and RPBE that flux has a lower activation energy along the interface. They span 0.14 eV, or 9% of the largest."}, "log10_rates": {"about": "The common logarithm of (kT/h) exp(−E/kT), per second, with that activation energy as E. The prefactor is assumed, and entropies and correlation are left out, so it may be off by a few powers of ten.", "at_100_C": {"easiest direction": {"r²SCAN": 2.8, "PBEsol": 0.9, "RPBE": 4.2, "spread": 3.3}, "perfect crystal": {"r²SCAN": -7.4, "PBEsol": -9.3, "RPBE": -4.5, "spread": 4.8}}, "at_400_C": {"easiest direction": {"r²SCAN": 7.5, "PBEsol": 6.5, "RPBE": 8.4, "spread": 1.9}, "perfect crystal": {"r²SCAN": 1.9, "PBEsol": 0.9, "RPBE": 3.5, "spread": 2.6}}}}, "structures": {"of": "P in place of Cu, with one Cu vacancy, at the interface, relaxed in r²SCAN", "cell_A": [[7.5849, 4.3791, 0.0], [-7.5849, 4.3791, 0.0], [0.0, 0.0, 25.7241]], "interface_at_z_A": 12.86, "symbols": "N N N Ta Ta Ta N N N Ta Ta Ta N N N Ta Ta Ta Cu Cu Cu Cu Cu Cu Cu Cu Cu Cu Cu Cu Ta Ta Ta N N N Ta Ta Ta N N N Ta Ta Ta Ta Ta Ta N N N Ta Ta Ta N N N Ta Ta Ta Ta Ta Ta N N N Ta Ta Ta N N N Ta Ta Ta Cu Cu Cu Cu Cu Cu Cu Cu Cu Cu Cu Cu Cu Cu Cu Cu Cu Cu Cu Cu Cu Cu Cu Cu Cu Cu Cu Cu Cu Cu Cu Cu Cu Cu Cu Cu Cu Cu Cu Cu Cu Cu Cu Cu Cu Cu Cu Cu Cu Cu Cu Cu Cu Cu Cu Cu Cu Cu Cu Cu Cu Cu Cu Cu Cu Cu Cu Cu Cu Cu P", "lowest_form_A": [[2.48, 4.38, 21.23], [2.49, 1.46, 21.23], [-0.05, 2.93, 21.23], [1.62, 0.02, 22.7], [4.19, 1.46, 22.7], [1.63, 2.9, 22.7], [-0.05, 8.76, 21.23], [-0.04, 5.84, 21.23], [-2.58, 7.31, 21.23], [-0.9, 4.4, 22.7], [1.66, 5.84, 22.7], [-0.9, 7.28, 22.7], [5.01, 8.76, 21.23], [5.01, 5.84, 21.23], [2.48, 7.31, 21.23], [4.15, 4.4, 22.7], [6.72, 5.84, 22.7], [4.15, 7.28, 22.7], [0.8, 1.46, 24.98], [-0.38, 3.5, 25.01], [2.15, 3.8, 25.01], [3.15, 1.46, 25.01], [-1.73, 5.84, 24.98], [-2.91, 7.88, 25.01], [-0.38, 8.18, 25.01], [0.62, 5.84, 25.01], [3.32, 5.84, 24.98], [2.14, 7.88, 25.01], [4.68, 8.18, 25.01], [5.68, 5.84, 25.01], [1.62, -0.02, 13.93], [4.21, 1.45, 14.03], [1.66, 2.91, 13.93], [2.48, 4.37, 15.47], [2.48, 1.45, 15.44], [-0.04, 2.93, 15.44], [1.64, 0.0, 16.88], [4.16, 1.46, 16.91], [1.64, 2.92, 16.88], [5.01, 0.0, 18.36], [2.48, 1.46, 18.34], [-0.04, 2.92, 18.34], [1.64, 0.0, 19.8], [4.16, 1.46, 19.8], [1.64, 2.92, 19.8], [-0.9, 4.42, 14.03], [1.64, 5.84, 14.04], [-0.92, 7.27, 14.03], [-0.06, 8.77, 15.44], [-0.05, 5.85, 15.5], [-2.58, 7.3, 15.5], [-0.89, 4.38, 16.91], [1.64, 5.84, 16.91], [-0.89, 7.3, 16.91], [2.48, 4.38, 18.35], [-0.05, 5.84, 18.36], [-2.58, 7.3, 18.36], [-0.89, 4.38, 19.8], [1.64, 5.84, 19.8], [-0.89, 7.3, 19.8], [4.17, 4.39, 14.04], [6.69, 5.87, 13.93], [4.16, 7.3, 14.04], [5.01, 8.76, 15.5], [5.02, 5.84, 15.47], [2.47, 7.3, 15.47], [4.17, 4.38, 16.91], [6.7, 5.84, 16.88], [4.17, 7.3, 16.91], [7.54, 4.39, 18.34], [5.01, 5.84, 18.35], [2.48, 7.3, 18.35], [4.17, 4.38, 19.8], [6.7, 5.84, 19.8], [4.17, 7.3, 19.8], [2.04, 0.7, 1.38], [0.83, 2.92, 1.38], [3.32, 2.92, 1.37], [4.58, 0.77, 1.38], [3.33, 0.0, 3.45], [2.06, 2.18, 3.47], [-0.46, 2.2, 3.47], [0.79, 0.01, 3.47], [0.8, 1.46, 5.58], [-0.46, 3.65, 5.54], [2.05, 3.65, 5.54], [3.32, 1.46, 5.54], [2.07, 0.75, 7.68], [0.79, 2.92, 7.68], [3.3, 2.92, 7.62], [4.61, 0.71, 7.57], [3.38, -0.06, 9.67], [2.04, 2.27, 9.82], [-0.52, 2.14, 9.81], [0.87, -0.01, 9.82], [3.04, 1.05, 11.78], [0.03, 3.62, 11.78], [-0.49, 5.08, 1.38], [-1.7, 7.3, 1.38], [0.8, 7.31, 1.37], [2.04, 5.15, 1.38], [0.79, 4.39, 3.46], [-0.46, 6.57, 3.45], [-3.0, 6.58, 3.45], [-1.74, 4.38, 3.45], [-1.73, 5.84, 5.5], [-3.01, 8.03, 5.52], [-0.47, 8.04, 5.54], [0.8, 5.86, 5.52], [-0.45, 5.14, 7.57], [-1.76, 7.3, 7.57], [0.8, 7.33, 7.62], [2.06, 5.12, 7.57], [0.83, 4.47, 9.67], [-0.52, 6.66, 9.62], [-3.04, 6.48, 9.62], [-1.63, 4.39, 9.62], [-0.69, 8.48, 11.78], [0.54, 6.25, 11.76], [-1.73, 5.84, 11.72], [-3.22, 7.6, 11.76], [4.56, 5.08, 1.38], [3.36, 7.3, 1.38], [5.86, 7.3, 1.37], [7.1, 5.15, 1.38], [5.85, 4.38, 3.45], [4.6, 6.56, 3.45], [2.06, 6.59, 3.45], [3.31, 4.38, 3.45], [3.32, 5.84, 5.51], [2.06, 8.05, 5.54], [4.6, 8.02, 5.52], [5.86, 5.84, 5.54], [4.59, 5.12, 7.57], [3.32, 7.3, 7.57], [5.87, 7.29, 7.62], [7.12, 5.11, 7.68], [5.76, 4.37, 9.67], [4.57, 6.6, 9.64], [2.05, 6.54, 9.64], [3.36, 4.39, 9.64], [5.07, 8.05, 11.76], [4.83, 5.64, 11.84], [2.39, 4.64, 11.84], [2.75, 7.25, 11.84], [0.79, 1.46, 11.82]], "top_of_the_easiest_route_A": [[2.48, 4.38, 21.23], [2.49, 1.46, 21.23], [-0.05, 2.93, 21.23], [1.62, 0.02, 22.7], [4.19, 1.46, 22.7], [1.63, 2.9, 22.7], [-0.05, 8.76, 21.23], [-0.04, 5.84, 21.23], [-2.58, 7.31, 21.23], [-0.9, 4.4, 22.7], [1.66, 5.84, 22.7], [-0.9, 7.28, 22.7], [5.01, 8.76, 21.23], [5.01, 5.84, 21.23], [2.48, 7.31, 21.23], [4.15, 4.4, 22.7], [6.72, 5.84, 22.7], [4.15, 7.28, 22.7], [0.8, 1.46, 24.98], [-0.38, 3.5, 25.01], [2.15, 3.8, 25.01], [3.15, 1.46, 25.01], [-1.73, 5.84, 24.98], [-2.91, 7.88, 25.01], [-0.38, 8.18, 25.01], [0.62, 5.84, 25.01], [3.32, 5.84, 24.98], [2.14, 7.88, 25.01], [4.68, 8.18, 25.01], [5.68, 5.84, 25.01], [1.66, 0.04, 14.04], [4.21, 1.48, 14.0], [1.62, 2.89, 14.0], [2.48, 4.39, 15.47], [2.5, 1.48, 15.49], [-0.05, 2.95, 15.49], [1.64, 0.02, 16.91], [4.18, 1.48, 16.9], [1.64, 2.94, 16.91], [5.01, 0.01, 18.35], [2.49, 1.47, 18.36], [-0.04, 2.93, 18.36], [1.64, 0.01, 19.8], [4.17, 1.47, 19.8], [1.64, 2.93, 19.8], [-0.89, 4.42, 14.01], [1.67, 5.88, 14.02], [-0.86, 7.34, 13.9], [-0.04, 8.78, 15.47], [-0.04, 5.87, 15.45], [-2.55, 7.33, 15.45], [-0.88, 4.4, 16.9], [1.64, 5.85, 16.9], [-0.88, 7.32, 16.88], [2.48, 4.39, 18.35], [-0.04, 5.85, 18.35], [-2.57, 7.31, 18.35], [-0.89, 4.39, 19.8], [1.64, 5.85, 19.8], [-0.89, 7.31, 19.8], [4.17, 4.42, 14.01], [6.71, 5.88, 14.05], [4.16, 7.3, 14.02], [5.02, 8.78, 15.47], [5.02, 5.86, 15.49], [2.49, 7.32, 15.49], [4.17, 4.39, 16.9], [6.7, 5.86, 16.92], [4.17, 7.32, 16.91], [7.54, 4.39, 18.35], [5.01, 5.85, 18.36], [2.48, 7.31, 18.36], [4.17, 4.38, 19.8], [6.7, 5.85, 19.8], [4.17, 7.31, 19.8], [2.01, 0.66, 1.37], [0.81, 2.87, 1.38], [3.3, 2.88, 1.37], [4.55, 0.73, 1.38], [3.28, -0.07, 3.44], [2.02, 2.11, 3.45], [-0.51, 2.12, 3.45], [0.74, -0.08, 3.45], [0.74, 1.35, 5.52], [-0.52, 3.54, 5.51], [2.0, 3.54, 5.52], [3.27, 1.35, 5.53], [1.98, 0.59, 7.58], [0.72, 2.78, 7.59], [3.24, 2.77, 7.63], [4.52, 0.57, 7.6], [3.2, -0.16, 9.67], [1.9, 2.01, 9.66], [-0.58, 1.97, 9.66], [0.71, -0.2, 9.64], [2.84, 1.29, 11.8], [-0.36, 3.19, 11.79], [-0.51, 5.04, 1.37], [-1.72, 7.25, 1.38], [0.77, 7.26, 1.37], [2.02, 5.11, 1.38], [0.76, 4.3, 3.44], [-0.5, 6.48, 3.45], [-3.03, 6.5, 3.46], [-1.78, 4.31, 3.45], [-1.79, 5.73, 5.53], [-3.06, 7.92, 5.54], [-0.53, 7.91, 5.52], [0.75, 5.73, 5.51], [-0.52, 4.98, 7.58], [-1.82, 7.16, 7.62], [0.72, 7.15, 7.57], [2.0, 4.95, 7.6], [0.72, 4.2, 9.66], [-0.57, 6.42, 9.67], [-3.1, 6.33, 9.69], [-1.74, 4.21, 9.65], [0.35, 9.56, 11.82], [0.56, 5.59, 11.72], [-1.79, 5.63, 11.74], [-2.91, 7.68, 11.76], [4.54, 5.04, 1.37], [3.34, 7.25, 1.38], [5.83, 7.26, 1.37], [7.08, 5.11, 1.38], [5.81, 4.3, 3.45], [4.55, 6.49, 3.44], [2.02, 6.5, 3.44], [3.28, 4.3, 3.45], [3.27, 5.73, 5.52], [2.0, 7.92, 5.51], [4.53, 7.92, 5.5], [5.79, 5.73, 5.52], [4.51, 4.96, 7.62], [3.25, 7.16, 7.57], [5.78, 7.16, 7.57], [7.04, 4.96, 7.58], [5.78, 4.2, 9.7], [4.49, 6.45, 9.62], [1.95, 6.39, 9.61], [3.26, 4.18, 9.74], [4.53, 8.05, 11.65], [5.58, 5.68, 11.76], [3.26, 5.84, 11.72], [1.9, 7.72, 11.73], [2.32, 3.87, 11.92]]}, "run_times": ["search for forms and paths on the learned potential PET-MAD, 42 runs (107 to 148 atoms): 2 to 2,527 s each on 8 vCPUs (AMD EPYC, AMD EPYC 9755, Intel Xeon).", "search for forms and paths on the learned potential PET-MAD, 4 runs (146 to 148 atoms): 83 to 1,586 s each on 16 vCPUs (AMD EPYC, AMD EPYC 9755, Intel Xeon).", "force constants on the learned potential PET-MAD, from which DFT's optimiser starts, 22 runs (146 to 148 atoms): 44 to 209 s each on 8 vCPUs (AMD EPYC, AMD EPYC 9755, Intel Xeon).", "r²SCAN relaxations of forms, paths and saddles in the DFT code, 38 runs (146 to 148 atoms): 14 to 247 s each on one H100.", "r²SCAN single point, with a search for lower electronic states, in the DFT code, 15 runs (107 to 147 atoms): 37 to 72 s each on one H100.", "PBEsol stresses of the perfect crystal, for its lattice, in the DFT code (1 atoms): 4 s on 16 vCPUs (AMD EPYC).", "PBEsol single point, with a search for lower electronic states, in the DFT code, 11 runs (107 to 147 atoms): 22 to 34 s each on one H100.", "RPBE stresses of the perfect crystal, for its lattice, in the DFT code (1 atoms): 5 s on 16 vCPUs (AMD EPYC).", "RPBE single point, with a search for lower electronic states, in the DFT code, 11 runs (107 to 147 atoms): 24 to 47 s each on one H100.", "r²SCAN single point, with a search for lower electronic states, in the DFT code (147 atoms): 59 s on one H200.", "PBEsol single point, with a search for lower electronic states, in the DFT code (147 atoms): 34 s on one H200.", "RPBE single point, with a search for lower electronic states, in the DFT code (147 atoms): 35 s on one H200.", "r²SCAN relaxations of forms, paths and saddles in the DFT code, 8 runs (107 to 109 atoms): 103 to 1,361 s each on 8 vCPUs (AMD EPYC, AMD EPYC 9755, Intel Xeon 6975P-C)."]}